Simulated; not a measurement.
{"formula": "Ni4Rh5", "space_group": "I4/mmm", "property": "optical response and colour of a metal", "method": {"name": "r²SCAN", "program": "dft", "known_error": "In our tests on 21 metals, its reflectance near 633 nm missed the measured one by 4 percentage points in the median, but by 19 to 28 in copper, TiN and AuAl₂, and in an earlier test by 38 in VN."}, "notes": ["The spectrum is that of independent particles, without local fields or spin–orbit coupling. The free electrons' damping isn't calculated, but taken as 0.1 eV. The transitions between bands are smeared by 0.1 eV, and their lifetimes, which would smooth peaks and dips, are left out.", "A reflectance is a flat surface's at normal incidence, and the colour is that of its mirror reflection in daylight. They and ε are means over polarisations. The film is free-standing and has that mean ε, and the sunlight is AM1.5G. The sphere is far smaller than the wavelength, and a value for a range is a mean over photon energy.", "These are the figures of the magnetic order that is given, and can change much with that order. The plasma energy and colour can be far off if the moments are false.", "The lowest plasmon is taken as the first energy at which ε₁ rises through zero with an ε₂ under 2, or under 5 if that zero is sharp. The strongest peak of energy loss can lie far higher. Over 8 eV ε₁ often grazes zero, so the plasmon can be many eV wide, and another zero could have counted. Its energy hasn't been tested against measurement.", "The remaining notes are on the crystal's structure and ground state.", "r²SCAN can give a metal moments that are too large, or that the real one lacks, and can choose the wrong order."], "caution": "The crystal's structure or ground state is in some doubt; see the notes after the results.", "structure": {"cell": {"a": 7.831, "c": 3.703}, "sites": [["Ni", "8i", 0.3387, 0, 0], ["Rh", "2a", 0, 0, 0], ["Rh", "8h", 0.3306, 0.3306, 0]], "relaxed_in": "r²SCAN", "starting_structure": "a calculated one from the Alexandria database"}, "values": {"unscreened_plasma_energy_of_free_electrons_eV": 5.52, "least_unscreened_plasma_energy_over_polarisations_eV": 5.25, "polarisation_of_plasmon_and_onset": "along c", "lowest_plasmon_eV": 8.74, "interband_onset_eV": null, "reflectance_percent": {"450 nm": 70, "550 nm": 74, "633 nm": 76, "650 nm": 76}, "permittivity_at_633_nm": {"ε1": -23, "ε2": 29}, "interband_ε2": {"0.5 eV": 169, "0.75 eV": 94, "1 eV": 65, "1.25 eV": 53, "1.5 eV": 42, "2 eV": 27, "3 eV": 14, "5 eV": 5.1}, "plasmonic_quality_−ε1/ε2_at_633_nm": 0.8, "colour_CIELAB": {"L*": 89, "a*": 0, "b*": 2, "C*": 2}, "sunlight_absorbed_by_an_opaque_piece_percent": 23, "daylight_through_a_10_nm_film_percent": 14, "width_of_hyperbolic_range_eV": 0.0, "absorption_of_a_small_sphere_in_water_um2_per_um3": {"400 to 700 nm": 9.3, "700 to 1350 nm": 2.2}, "mean_interband_ε2_from_800_to_2500_nm": 76}, "ground_state": {"method": "r²SCAN", "program": "dft", "energy_above_hull_meV_per_atom": 39, "magnetic_order": "ferromagnetic"}, "notes_on_the_results": {"notes": ["The free electrons' plasma energy is 5.52 eV (5.3 across c and 6.0 along c). The plasmon is given for light polarised along c, where the crystal conducts best. With the transitions between bands, the lowest plasmon lies at 8.74 eV, where that polarisation's ε₁ rises through zero and ε₂, with the free electrons' part, is 1.9.", "For light polarised along c, the ε₂ of the transitions between bands is already over 1 at 0.3 eV, the lowest energy that is looked at, so no onset is given. A clear window, in which it stays under 1 just above the plasmon, is looked for only where the plasmon lies under 5 eV.", "The absorption of a small sphere of it in water has no strong, clear peak between 0.5 and 5 eV, but rises to 102 μm² per μm³ by 5 eV. The sphere's plasmon needs ε₁ near −3.5 and a small ε₂.", "The remaining notes are on the crystal's structure and ground state.", "The ground state leaves out spin–orbit coupling, which is strong on Rh, and can change or remove the moments, and with them the order and any gap."]}, "run_times": {"this_property": ["r²SCAN single point with independent-particle optics (9 atoms, 1,029 k-points, 168 bands, k·p interpolation between the k-points, spin-polarised): 2.9 min on 16 vCPUs (Intel Xeon)."]}}